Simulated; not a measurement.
{"formula": "Pb4SnTeS4", "space_group": "R3m", "property": "Mössbauer parameters", "of": {"nucleus": "119Sn"}, "method": {"name": "r²SCAN+rVV10", "program": "dft", "known_error": "In our tests its isomer shifts missed 27 measured ones by 0.12 mm/s on average, and its splittings were typically a quarter off, and too large for tin(II)."}, "notes": ["The parameters are for atoms at rest. Velocities are for the γ ray of 23.87 keV. The splitting has the sign of eQVzz, for the excited level's tabulated quadrupole moment Q of −132 mb (Stone, IAEA, INDC(NDS)-0833, 2021).", "The isomer shift is against CaSnO₃ or SnO₂, from the density at the nucleus by a straight line that is fitted to the measured shifts of 27 sites. How well it ranks similar crystals hasn't been tested.", "Spin–orbit coupling is left out, which can move the gradients at and beside Pb, Sn and Te. In our tests it moved some heavy elements' by next to nothing, and Bi's in Bi₂Se₃ by over half.", "The remaining notes are on the crystal's structure and ground state.", "Without spin–orbit coupling, the gap in r²SCAN+rVV10 of a compound of Pb, Bi or Po can be far wider than the real one, as it is in PbTe and Bi₂Te₃.", "With spin–orbit coupling a gap in r²SCAN+rVV10 is usually too narrow, so it needn't be nearer the real one than the gap without."], "values": {"sites": {"Sn": {"isomer_shift_mm_per_s": 3.7, "quadrupole_splitting_mm_per_s": 0.04, "Vzz_1e21_V_per_m2": -0.43, "asymmetry": 0, "Vzz_axis": "along c"}}}, "structure": {"cell": {"a": 4.259, "c": 52.004}, "sites": [["Pb", "3a", 0, 0, 0], ["Pb", "3a", 0, 0, 0.1942], ["Pb", "3a", 0, 0, 0.398], ["Pb", "3a", 0, 0, 0.7962], ["Sn", "3a", 0, 0, 0.5901], ["Te", "3a", 0, 0, 0.2938], ["S", "3a", 0, 0, 0.097], ["S", "3a", 0, 0, 0.4953], ["S", "3a", 0, 0, 0.6988], ["S", "3a", 0, 0, 0.8936]], "relaxed_in": "r²SCAN+rVV10", "starting_structure": "a calculated one from the Materials Project"}, "ground_state": {"method": "r²SCAN+rVV10", "program": "dft", "energy_above_hull_meV_per_atom": 28, "magnetic_order": "none"}, "notes_on_the_results": {"notes": ["By Löwdin's projections, Sn's valence shell holds 1.88 s and 1.78 p electrons, of which the p orbital along the axis of Vzz holds 0.60 electrons, and the two across it 0.59 each on average. These counts move charge from anions to cations, so they compare only between sites with like neighbours, and to about 0.03 electron. In our tests an imbalance of under 0.2 electron followed the gradient poorly. In a few test crystals an s electron was worth about +3.6 mm/s of shift, and a p electron −0.4."]}, "run_times": {"this_property": ["r²SCAN+rVV10 single point with electric field gradients (10 atoms, 169 k-points): 27 s on 4 vCPUs (AMD EPYC).", "r²SCAN+rVV10 single point (10 atoms, 169 k-points): 45 s on 4 vCPUs (Intel Xeon).", "Together these used 4.8 vCPU-minutes."]}}